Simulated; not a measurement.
{"property": "core-level binding energies and their shifts (XPS)", "surface": "Si(100)-(2×1), with one OH and one H on each dimer, and every OH on the same side of the row", "species": "Sn(NMe2)4 (tetrakis(dimethylamido)tin), after a reaction on the surface. It is split into C6H19N3Sn (with H from the slab, bonded to the surface's Si) and C2H6N (bonded to the surface's Si). Within the adsorbate 1 Sn–N bond opened. Within the slab 1 Si–Si and 1 O–H bonds opened.", "structure_from": "r²SCAN+rVV10 in our DFT code relaxed it, after a search with a learned potential. That search was for the whole adsorbate and met this product on the way, so other products may lie lower, and the barrier to it wasn't calculated. In that functional it lies at -1.59 eV from the clean slab and the free adsorbate.", "series": ["Core levels of the products of the adsorption of the compounds M(NMe2)4 on Si(100)-(2×1), with one OH and one H on each dimer, and every OH on the same side of the row, changing the central atom M", "Core levels of the products of the adsorption of Sn(NMe2)4 on the hydroxylated (100) faces of Si and Ge, changing the share of Ge", "Core levels of the products of the adsorption of Sn(NMe2)4 on Si(100), changing how the surface is ended"], "slab": "The slab was cut from the bulk crystal, with 7 atomic layers and an H-capped back. The lowest 2 layers and their H are held. The best arrangements from annealing with the learned potential PET-MAD-S were at most 0.01 eV lower in DFT. Here its cell has 56 Si, 48 H, 4 O, Sn, 8 C and 4 N in all, on 1.18 nm², which makes 0.85 of the added species per nm². The clean face is metastable, as a rearranged form of a slab of 84 atoms lies about 0.8 eV lower in r²SCAN+rVV10.", "definition": "A binding energy is the energy that takes one electron out of that atom's core shell, with the other electrons relaxed and the nuclei held, as in the main line of an X-ray photoelectron spectrum (XPS). It counts from the clean face's vacuum level, with the substrate's own lines held where they are on the clean face, as spectra are aligned in practice. A measured spectrum counts from the sample's Fermi level, and so lies several eV lower, so it's the distances between the lines here, the substrate's included, that compare with one. A shift is this line less the other, so that a positive one is a higher binding energy. Its initial-state part is the change in the depth of the shell's Kohn–Sham level without a hole, and its final-state part is the rest, which is negative where the hole is better screened. Satellites, multiplets and vibrations are left out.", "method": "Plane-wave PAW DFT in VASP 6.6.1, in r²SCAN, HSE06 and PBEsol, all on that one structure, with a cutoff of 450 eV, real-space projectors, Gaussian smearing of 0.05 eV, a shifted 2×2 mesh, and the Coulomb kernel cut off across the vacuum. The PAW files are Si_GW, H, O, Sn_d, C and N_GW. Each energy is the difference of two self-consistent total energies, with and without the hole (ΔSCF). The hole is spherical and has no spin, and the rest of the core is frozen. The runs have no spin. The electron leaves the slab. Our own classical correction turns the thin slab, with a hole in every cell, into a thick solid with one hole. It treats the hole as a charge in a layered dielectric (after Komsa and Pasquarello, Phys. Rev. Lett. 110, 095505, 2013), whose permittivity is the slab's own answer to a field in r²SCAN. With a hole the bands' fillings are held, with few or no empty bands, so VASP's warnings of too few bands and of their order are expected. The energy is minimised until a step gains under 3 meV, or for at most 16 steps (twice, if those still gain over 30), in PBEsol from the ground state's orbitals, and then in each other functional from the last one's. That aims at the state which grows out of the ground state, though where the hole pulls an empty level down, electrons can drift into it. HSE06 took one point of that mesh, plus r²SCAN's change from there to the whole mesh. Charges are Bader's, from critic2, and count the hole's own. They're only a rough guide to a shift, since a hole makes its atom's basin swell, and the border between two atoms of one element moves easily. So a species' gain of Bader electrons overstates what the hole draws from the slab, most of all where its atom is bonded to the surface. A bond here is a distance within about 0.4 Å of the sum of two covalent radii.", "scale": "The calculation gives only differences, so each functional is made to match one measured line of each element, which no shift depends on: Sn 3d5/2 at 484.9 eV from the Fermi level in white tin (as given by the X-Ray Data Booklet), with HSE06 made to match r²SCAN on SnMe4 gas instead; N 1s at 405.52 eV in NH3 gas (as given by Jana and Herbert, 2023); C 1s at 290.84 eV in CH4 gas (as given by Wang and Chong, 2025); Si 2p3/2 at 107.1 eV in SiH4 gas (our estimate from the 107.3 eV that Ozaki et al., 2016 give for Si 2p, which we take for the doublet's centre); O 1s at 539.9 eV in H2O gas (as given by Ozaki et al., 2016). ", "known_errors": "Our lab check was on bare and ended faces of Si, Ge, diamond and SiC, small organic molecules on Si and Ge, and bare III–V faces. r²SCAN missed 31 measured shifts between two lines of one element in one sample by 0.12 eV on average, or 25% of their mean size (HSE06 by 0.12 eV and PBEsol by 0.14 eV), and by 0.6 at most, and had the right sign in 24 of the 25 of 0.2 eV or more. It missed 6 distances between lines of unlike elements by 0.17 eV on average, or 0.06% (HSE06 by 0.16 eV and PBEsol by 0.24 eV), and by 0.3 at most. In a change of those from one species or surface to another it missed by 0.23 eV, or 25% of the changes' mean size. That met our own marks. It had no case like this one, with such a species on this sort of substrate, so these values' errors may be larger. The scale of Sn is set in a metallic crystal, and carries over to other materials less well. On such scales r²SCAN's binding energies of gases were off from measurements by -0.1 to +0.1 eV for Sn, -1.2 to -0.3 eV for Ti, -1.1 to -0.3 eV for Cr, +0.3 to +0.4 eV for Fe and +0.2 to +0.9 eV for Co (at most 0.3%), and no other element was tested. A distance between such a line and another element's has that error too, and shifts between like compounds should be surer. On the molecules by which we chose the PAW files, r²SCAN's shifts differed on average from those of all-electron PySCF, whose whole core relaxes, by 0.03 eV for Sn (1%; 5 molecules; 0.17 eV in the final-state part alone), 0.04 eV for N (1%; 8 molecules; 0.02 eV in the final-state part alone), 0.05 eV for C (1%; 10 molecules; 0.03 eV in the final-state part alone), 0.18 eV for Si (7%; 6 molecules; 0.11 eV in the final-state part alone) and 0.03 eV for O (2%; 8 molecules; 0.05 eV in the final-state part alone). In tests on a few insulators and semiconductors, a line moved by 0.03 eV on average and 0.16 at most with the holes twice as far apart, at the same coverage (21 holes, in PBEsol); by 0.03 eV on average and 0.10 at most with a thicker slab (9 holes, in PBEsol); by 0.01 eV on average and 0.08 at most with a finer k-mesh (15 holes, in PBEsol); by 0.03 eV on average and 0.13 at most with a cutoff of 600 eV and exact projectors (9 holes, in r²SCAN). No shift of a surface species from a free molecule was checked against measurements, and such a one also has the error of the face's vacuum level. The lines are for this coverage, and include the field of the species in the other cells. In three PBEsol tests outside metals, a quarter of the coverage moved a line by 0.14 to 0.37 eV, or 14 to 27% of the species' change to the vacuum level. A line also depends on its structure: bonds 0.02 Å shorter moved one molecule's Hf 4f by 0.22 eV.", "substrate": {"about": "Its own lines are of a hole on one atom near the clean slab's middle, which is only 6 Å under its outermost atoms, moved by their initial-state shifts to the mean of that element's atoms there.", "binding_energy_eV": {"Si 2p3/2": {"r²SCAN": 103.57, "HSE06": 103.68, "PBEsol": 103.71}}, "standard_deviation_of_those_atoms'_levels_in_r²SCAN_eV": {"Si": 0.15}, "electronic_permittivity_in_the_slab's_middle_in_r²SCAN": 11.5, "change_of_the_vacuum_level_from_the_clean_face's_in_r²SCAN_eV": -0.87}, "lines": [{"line": "Sn 3d5/2", "atom": "Sn1", "which_is": "Sn in C6H19N3Sn, bonded to 3 N, and to Si of the surface", "atoms_like_it_with_itself": 1, "bond_lengths_ang": {"N": [2.04, 2.04, 2.22], "surface Si": [2.63]}, "height_over_the_clean_face's_outermost_heavy_atom_ang": 1.2, "binding_energy_eV": {"r²SCAN": 491.1, "HSE06": 491.22, "PBEsol": 490.85}, "shifts": [{"from": "free Sn(NMe2)4's Sn bonded to 4 N", "eV": {"r²SCAN": -0.38, "HSE06": -0.37, "PBEsol": -0.48}, "initial-state_part_in_r²SCAN_eV": 1.29, "final-state_part_in_r²SCAN_eV": -1.67}], "in_r²SCAN": {"bader_charge_without_and_with_the_hole_e": [1.48, 1.56], "species'_gain_of_bader_electrons_with_the_hole": 0.49, "correction_for_the_hole's_images_already_included_eV": 3.0}}, {"line": "N 1s", "atom": "N2", "which_is": "N in C2H6N, bonded to 2 C, and to Si of the surface", "atoms_like_it_with_itself": 1, "bond_lengths_ang": {"C": [1.46, 1.46], "surface Si": [1.75]}, "height_over_the_clean_face's_outermost_heavy_atom_ang": 0.2, "binding_energy_eV": {"r²SCAN": 402.96, "HSE06": 403.01, "PBEsol": 403.02}, "shifts": [{"from": "free Sn(NMe2)4's N bonded to 2 C and Sn", "eV": {"r²SCAN": -0.42, "HSE06": -0.43, "PBEsol": -0.53}, "initial-state_part_in_r²SCAN_eV": 0.78, "final-state_part_in_r²SCAN_eV": -1.2}], "in_r²SCAN": {"bader_charge_without_and_with_the_hole_e": [-1.54, -1.34], "species'_gain_of_bader_electrons_with_the_hole": 0.2, "correction_for_the_hole's_images_already_included_eV": 2.88}}, {"line": "C 1s", "atom": "C3", "which_is": "C in C2H6N, bonded to 3 H and N", "atoms_like_it_with_itself": 2, "bond_lengths_ang": {"H": [1.09, 1.09, 1.1], "N": [1.46]}, "height_over_the_clean_face's_outermost_heavy_atom_ang": 0.7, "binding_energy_eV": {"r²SCAN": 289.98, "HSE06": 290.02, "PBEsol": 289.85}, "shifts": [{"from": "free Sn(NMe2)4's C bonded to 3 H and N", "eV": {"r²SCAN": -0.99, "HSE06": -0.97, "PBEsol": -1.1}, "initial-state_part_in_r²SCAN_eV": 0.68, "final-state_part_in_r²SCAN_eV": -1.67}], "in_r²SCAN": {"bader_charge_without_and_with_the_hole_e": [0.36, -0.79], "species'_gain_of_bader_electrons_with_the_hole": 0.17, "range_of_the_like_atoms'_initial-state_shifts_from_this_one_eV": [0.0, 0.12], "correction_for_the_hole's_images_already_included_eV": 2.93}}, {"line": "N 1s", "atom": "N4", "which_is": "N in C6H19N3Sn, bonded to H, 2 C and Sn", "atoms_like_it_with_itself": 1, "bond_lengths_ang": {"H": [1.08], "C": [1.47, 1.47], "Sn": [2.22]}, "hydrogen_bonds": ["donated to O, 1.51 Å from the H"], "height_over_the_clean_face's_outermost_heavy_atom_ang": 1.7, "binding_energy_eV": {"r²SCAN": 404.32, "HSE06": 404.4, "PBEsol": 404.37}, "shifts": [{"from": "free Sn(NMe2)4's N bonded to 2 C and Sn", "eV": {"r²SCAN": 0.94, "HSE06": 0.96, "PBEsol": 0.82}, "initial-state_part_in_r²SCAN_eV": 2.07, "final-state_part_in_r²SCAN_eV": -1.13}], "in_r²SCAN": {"bader_charge_without_and_with_the_hole_e": [-1.26, -1.22], "species'_gain_of_bader_electrons_with_the_hole": 0.29, "correction_for_the_hole's_images_already_included_eV": 3.12}}, {"line": "N 1s", "atom": "N5", "which_is": "N in C6H19N3Sn, bonded to 2 C and Sn", "atoms_like_it_with_itself": 2, "bond_lengths_ang": {"C": [1.45, 1.46], "Sn": [2.04]}, "height_over_the_clean_face's_outermost_heavy_atom_ang": 2.2, "binding_energy_eV": {"r²SCAN": 402.74, "HSE06": 402.79, "PBEsol": 402.85}, "shifts": [{"from": "free Sn(NMe2)4's N bonded to 2 C and Sn", "eV": {"r²SCAN": -0.64, "HSE06": -0.65, "PBEsol": -0.69}, "initial-state_part_in_r²SCAN_eV": 0.75, "final-state_part_in_r²SCAN_eV": -1.39}], "in_r²SCAN": {"bader_charge_without_and_with_the_hole_e": [-1.28, -1.18], "species'_gain_of_bader_electrons_with_the_hole": 0.33, "range_of_the_like_atoms'_initial-state_shifts_from_this_one_eV": [0.0, 0.2], "correction_for_the_hole's_images_already_included_eV": 3.12}}, {"line": "C 1s", "atom": "C6", "which_is": "C in C6H19N3Sn, bonded to 3 H and N", "atoms_like_it_with_itself": 6, "bond_lengths_ang": {"H": [1.09, 1.1, 1.1], "N": [1.44]}, "height_over_the_clean_face's_outermost_heavy_atom_ang": 2.0, "binding_energy_eV": {"r²SCAN": 290.53, "HSE06": 290.57, "PBEsol": 290.44}, "shifts": [{"from": "free Sn(NMe2)4's C bonded to 3 H and N", "eV": {"r²SCAN": -0.44, "HSE06": -0.42, "PBEsol": -0.51}, "initial-state_part_in_r²SCAN_eV": 0.96, "final-state_part_in_r²SCAN_eV": -1.4}], "in_r²SCAN": {"bader_charge_without_and_with_the_hole_e": [0.39, -0.76], "species'_gain_of_bader_electrons_with_the_hole": 0.22, "range_of_the_like_atoms'_initial-state_shifts_from_this_one_eV": [-0.49, 0.04], "correction_for_the_hole's_images_already_included_eV": 3.15}}, {"line": "Si 2p3/2", "atom": "Si7", "which_is": "surface Si bonded to O and 2 Si, and to N of the species", "atoms_like_it_with_itself": 1, "bond_lengths_ang": {"O": [1.66], "Si": [2.36, 2.37], "species N": [1.75]}, "height_over_the_clean_face's_outermost_heavy_atom_ang": -1.4, "binding_energy_eV": {"r²SCAN": 104.97, "HSE06": 105.07, "PBEsol": 104.91}, "shifts": [{"from": "the substrate's own line", "eV": {"r²SCAN": 1.4, "HSE06": 1.38, "PBEsol": 1.2}, "initial-state_part_in_r²SCAN_eV": 0.76, "final-state_part_in_r²SCAN_eV": 0.64}], "in_r²SCAN": {"bader_charge_without_and_with_the_hole_e": [1.52, 0.78], "correction_for_the_hole's_images_already_included_eV": 2.68}}, {"line": "O 1s", "atom": "O8", "which_is": "surface O bonded to Si", "atoms_like_it_with_itself": 1, "bond_lengths_ang": {"Si": [1.6]}, "hydrogen_bonds": ["accepted from O, 1.79 Å from the H", "accepted from N, 1.51 Å from the H"], "height_over_the_clean_face's_outermost_heavy_atom_ang": 0.0, "binding_energy_eV": {"r²SCAN": 533.57, "HSE06": 533.47, "PBEsol": 533.73}, "in_r²SCAN": {"bader_charge_without_and_with_the_hole_e": [-1.51, -0.89], "correction_for_the_hole's_images_already_included_eV": 2.77}}, {"line": "Si 2p3/2", "atom": "Si9", "which_is": "surface Si bonded to H and 2 Si, and to Sn of the species", "atoms_like_it_with_itself": 1, "bond_lengths_ang": {"H": [1.5], "Si": [2.36, 2.37], "species Sn": [2.63]}, "height_over_the_clean_face's_outermost_heavy_atom_ang": -1.5, "binding_energy_eV": {"r²SCAN": 104.32, "HSE06": 104.47, "PBEsol": 104.37}, "shifts": [{"from": "the substrate's own line", "eV": {"r²SCAN": 0.75, "HSE06": 0.79, "PBEsol": 0.66}, "initial-state_part_in_r²SCAN_eV": 0.62, "final-state_part_in_r²SCAN_eV": 0.13}], "in_r²SCAN": {"bader_charge_without_and_with_the_hole_e": [0.41, -0.53], "correction_for_the_hole's_images_already_included_eV": 2.77}}], "agreement_of_the_functionals": {"shifts_whose_sign_they_agree_on": 8, "shifts_whose_sign_they_disagree_on": 0, "their_mean_span": "0.12 eV, or 16% of the shifts' mean size"}, "clean_face's_top_atoms'_binding_energies_in_r²SCAN_eV": ["O bonded to H and Si, 0.0 Å deep: 536.60", "Si bonded to O and 3 Si, 1.5 Å deep: 104.55", "Si bonded to H and 3 Si, 1.5 Å deep: 103.77", "Si bonded to 4 Si, 2.8 Å deep: 103.48"], "structure": {"about": "In Å, with z along the outward normal. The atoms with lines are numbered, and the rest of the species and the slab's nearest atoms follow.", "cell_ang": [[10.872, 0.0, 0.0], [0.0, 10.872, 0.0], [0.0, 0.0, 25.0]], "atoms": ["Sn1 0.00 0.00 0.00", "N2 -2.40 2.58 -0.95", "C3 -1.12 3.09 -0.50", "N4 0.67 -2.04 0.59", "N5 1.51 0.88 1.05", "C6 -2.89 -0.38 0.80", "Si7 -2.99 3.01 -2.54", "O8 2.29 7.81 -1.15", "Si9 0.06 -0.11 -2.62", "H 1.30 -2.40 -0.21", "C -3.39 2.72 0.12", "H -0.86 2.61 0.45", "H -1.12 4.18 -0.32", "H -0.33 2.88 -1.22", "H -4.36 2.34 -0.18", "H -3.54 3.78 0.41", "H -3.04 2.19 1.00", "C 1.48 -2.14 1.81", "C -0.52 -2.90 0.68", "H 2.38 -1.55 1.71", "H 1.76 -3.18 1.97", "H 0.91 -1.78 2.67", "H -1.15 -2.56 1.50", "H -1.08 -2.88 -0.25", "H -0.22 -3.94 0.86", "C -1.43 0.01 2.68", "N -1.61 0.12 1.24", "H -1.60 -1.01 3.05", "H -0.42 0.31 2.97", "H -2.14 0.66 3.20", "H -3.04 -1.45 1.01", "H -2.98 -0.23 -0.28", "H -3.71 0.15 1.31", "C 1.41 2.18 1.69", "C 2.82 0.67 0.46", "H 2.17 2.24 2.48", "H 0.43 2.31 2.16", "H 1.57 3.02 1.00", "H 3.58 0.61 1.25", "H 3.13 1.46 -0.23", "H 2.87 -0.28 -0.10", "H 1.13 -1.15 -2.51", "Si 2.93 7.76 -2.62", "O -4.29 4.01 -2.27", "H 1.05 6.52 -1.11", "H -4.90 0.30 -0.52", "H 2.44 3.13 -1.31", "H -4.17 4.75 -1.67", "H -3.06 -2.53 -1.31", "Si -1.43 4.23 -3.83", "Si -1.58 -1.24 -3.89", "Si 1.19 1.57 -3.87", "Si -4.17 1.43 -3.86", "O 0.34 5.83 -1.22", "O -5.59 -0.02 -1.10", "Si 0.45 5.20 -2.75", "Si 2.09 3.42 -2.73", "Si -3.42 -2.11 -2.71", "Si -5.12 -0.38 -2.66", "Si 1.32 6.89 -4.10", "Si 4.69 6.14 -2.72", "H 5.04 5.82 -1.30", "Si 2.60 0.15 -5.16"]}, "run_times": ["the ground state of a slab in VASP, in PBEsol and then r²SCAN, with its answer to a field (121 atoms): 622 s on 16 vCPUs (AMD EPYC).", "the ground state of a slab in VASP, in PBEsol and then r²SCAN and then HSE06 (121 atoms): 819 s on 16 vCPUs (AMD EPYC).", "a core hole of a slab in VASP, in PBEsol and then r²SCAN, 9 runs (121 atoms): 256 to 649 s each on 16 vCPUs (AMD EPYC).", "a core hole of a slab in VASP, in PBEsol and then r²SCAN and then HSE06, 9 runs (121 atoms): 451 to 863 s each on 16 vCPUs (AMD EPYC, Intel Xeon)."]}